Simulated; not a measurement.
{"formula": "Zr3NiIr2Zn2In", "space_group": "Amm2", "property": "relaxed structure and formation energy", "method": {"name": "r²SCAN", "program": "dft", "known_error": "On alloys and other crystals with few anions or none in our tests, it missed measured formation enthalpies by 0.05 eV per atom and volumes by 1.5% on average. Its competing phases and elements may have used any of our builds. Put on one zero, their energies agreed within 0.13 meV per atom in nine of ten, but about one magnetic run in fifty ended in another state."}, "notes": ["A learned potential took the relaxation's first steps, and DFT finished it. No distortion of lower symmetry was looked for, except any that an order of spins or orbitals brings, so the crystal may be unstable against one.", "The values with spin–orbit coupling rest on a further run, with no atom moved. All the others leave it out.", "The hull is built from a list of measured and predicted phases of these elements, in the same method. Most of those were relaxed by a learned potential and then loosely by DFT, which in a few left the potential's cell as it was.", "In our tests the cohesive energies of 22 transition metals missed by 0.4 eV per atom on average, and a compound carries its elements' errors in proportion.", "The states at the Fermi level are averaged over about 0.1 eV.", "A label such as Zr1 counts that element's sites, in the structure's order.", "Our list of phases has no other structure of this formula, so none was compared."], "values": {"formation_energy_eV_per_atom": -0.665, "energy_above_hull_meV_per_atom": 41, "cohesive_energy_eV_per_atom": 5.26, "band_gap_eV": 0.0, "states_at_fermi_level_per_eV_per_atom": 0.6, "unenhanced_sommerfeld_coefficient_mJ_per_K2_per_mol_of_atoms": 1.41, "density_g_per_cm3": 10.33, "volume_Å3_per_atom": 17.19, "magnetic_order": "none", "formation_energy_with_spin_orbit_eV_per_atom": -0.665, "band_gap_with_spin_orbit_eV": 0.0, "states_at_fermi_level_with_spin_orbit_per_eV_per_atom": 0.58, "dimensions_of_bonding": 3, "is_polar": true, "nearest_neighbours_Å": {"Ni–Zn": 2.46, "Ni–In": 2.58, "Zr–Ni": 2.67, "Zr–Ir": 2.72}, "neighbours": {"Zr1": "1 Ni at 2.67 Å, 4 Ir at 2.81 Å, 4 Zn at 3.04 Å, 2 In at 3.14 Å and 2 Zr at 3.34 Å", "Zr2": "4 Ir (2 at 2.72 and 2 at 2.82 Å), 4 Zn (2 at 2.94 and 2 at 3.07 Å), 1 Ni at 3.11 Å, 2 In at 3.14 Å and 2 Zr at 3.34 Å", "Ni": "4 Zn at 2.46 Å, 2 In at 2.58 Å and 3 Zr (1 at 2.67 and 2 at 3.11 Å)", "Ir": "6 Zr (2 at 2.72, 2 at 2.81 and 2 at 2.82 Å), 2 Zn at 2.74 and 2.75 Å and 1 In at 2.83 Å", "Zn": "2 Ni at 2.46 Å (85° apart), 2 Ir at 2.74 and 2.75 Å and 6 Zr (2 at 2.94, 2 at 3.04 and 2 at 3.07 Å)", "In": "2 Ni at 2.58 Å, 2 Ir at 2.83 Å, 6 Zr at 3.14 Å, 2 Zn at 3.17 Å and 2 In at 3.34 Å"}, "shortest_distances_of_other_pairs_Å": {"Zn–Zn": 3.3, "Ni–Ni": 3.34, "Ir–Ir": 3.34}, "lowest_mixture_of_other_formulas": [{"formula": "ZrIrZn", "space_group": "Cmcm", "share_of_atoms": 0.667, "formation_energy_eV_per_atom": -0.81, "structure_is_from": "Alexandria"}, {"formula": "ZrNiIn", "space_group": "Pmma", "share_of_atoms": 0.333, "formation_energy_eV_per_atom": -0.497, "structure_is_from": "Alexandria"}], "energy_above_that_mixture_meV_per_atom": 41}, "structure": {"cell": {"a": 3.34, "b": 12.699, "c": 7.295}, "sites": [["Zr", "2a", 0, 0, 0], ["Zr", "4d", 0, 0.2081, 0.4104], ["Ni", "2a", 0, 0, 0.6339], ["Ir", "4e", 0.5, 0.1668, 0.1076], ["Zn", "4e", 0.5, 0.13, 0.7356], ["In", "2b", 0.5, 0, 0.3652]], "relaxed_in": "r²SCAN", "before_relaxation": {"source": "a calculated one from the Open Quantum Materials Database", "space_group": "Amm2", "cell": {"a": 3.42, "b": 12.674, "c": 7.296}, "sites": [["Zr", "2a", 0, 0, 0], ["Zr", "4d", 0, 0.2087, 0.4075], ["Ni", "2a", 0, 0, 0.6295], ["Ir", "4e", 0.5, 0.1676, 0.1055], ["Zn", "4e", 0.5, 0.1284, 0.7345], ["In", "2b", 0.5, 0, 0.3621]]}}, "notes_on_the_results": {"notes": ["The formation energy is relative to ω-Zr (lower in r²SCAN than its usual form), ferromagnetic fcc Ni, fcc Ir, hcp Zn and tetragonal In.", "No lower state came from starting with parallel spins."]}, "run_times": {"relaxation_and_ground_state": ["The learned potential PET-OMat, first guess at the structure, which DFT may not use (9 atoms): 9 s on 4 vCPUs (AMD EPYC).", "r²SCAN single point, 5 runs (9 atoms): from 14 s (210 k-points, light settings) to 37 s (600 k-points) on 4 vCPUs (AMD EPYC), summing to 2.0 min.", "r²SCAN relaxation, 2 runs (9 atoms): 13 s (275 k-points, 5 steps) and 29 s (600 k-points, 6 steps) on 16 vCPUs (AMD EPYC).", "r²SCAN single point with band energies (9 atoms, 288 k-points, bands at 228 k-points): 15 s on 16 vCPUs (AMD EPYC).", "r²SCAN single point with density of states (9 atoms, 144 k-points, 1,152-point k-mesh for the density of states): 17 s on 16 vCPUs (AMD EPYC).", "r²SCAN+SOC single point with density of states (9 atoms, 144 k-points, 1,152-point k-mesh for the density of states): 43 s on 16 vCPUs (AMD EPYC).", "Together these used 40 vCPU-minutes."]}}